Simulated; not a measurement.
{"formula": "MgHg2Se3", "space_group": "Imm2", "property": "relaxed structure and formation energy", "method": {"name": "r²SCAN+rVV10", "program": "dft", "known_error": "On compounds with a large volume per atom in our tests, it missed measured formation enthalpies by 0.06 eV per atom and volumes by 1.7% on average. Its competing phases and elements may have used one too. Put on one zero, their energies agreed within 0.13 meV per atom in nine of ten, but about one magnetic run in fifty ended in another state."}, "notes": ["A learned potential took the relaxation's first steps, and DFT finished it. No distortion of lower symmetry was looked for, except any that an order of spins or orbitals brings, so the crystal may be unstable against one.", "The values with spin–orbit coupling rest on a further run, with no atom moved. All the others leave it out.", "The hull is built from a list of measured and predicted phases of these elements, in the same method. Most of those were relaxed by a learned potential and then loosely by DFT, which in a few left the potential's cell as it was.", "A label such as Se1 counts that element's sites, in the structure's order.", "The formation energy is relative to hcp Mg, solid Hg and trigonal Se.", "Our list of phases has no other structure of this formula, so none was compared."], "caution": "Some of these results are doubtful; see the notes after them.", "values": {"formation_energy_eV_per_atom": -0.624, "energy_above_hull_meV_per_atom": 36, "cohesive_energy_eV_per_atom": 2.52, "band_gap_eV": 0.49, "gap_is_direct": true, "least_direct_gap_eV": 0.49, "density_g_per_cm3": 6.56, "volume_Å3_per_atom": 27.94, "magnetic_order": "none", "formation_energy_with_spin_orbit_eV_per_atom": -0.632, "band_gap_with_spin_orbit_eV": 0.41, "least_direct_gap_with_spin_orbit_eV": 0.41, "dimensions_of_bonding": 3, "is_polar": true, "nearest_neighbours_Å": {"Mg–Se": 2.56, "Hg–Se": 2.66}, "neighbours": {"Mg": "4 Se (2 at 2.56 and 2 at 2.57 Å) [MgSe₄ tetrahedron, angles 108 to 115°]", "Hg": "4 Se (3 at 2.66 and 1 at 2.67 Å) [HgSe₄ tetrahedron]", "Se1": "2 Mg at 2.56 Å and 2 Hg at 2.67 Å", "Se2": "1 Mg at 2.57 Å and 3 Hg at 2.66 Å"}, "lowest_mixture_of_other_formulas": [{"formula": "HgSe", "space_group": "P3_221", "share_of_atoms": 0.667, "formation_energy_eV_per_atom": -0.254, "structure_is_from": "the Materials Project"}, {"formula": "MgSe", "space_group": "Fm-3m", "share_of_atoms": 0.333, "formation_energy_eV_per_atom": -1.473, "structure_is_from": "the Materials Project"}], "energy_above_that_mixture_meV_per_atom": 36}, "structure": {"cell": {"a": 4.314, "b": 12.865, "c": 6.041}, "sites": [["Mg", "2a", 0, 0, 0], ["Hg", "4d", 0, 0.3343, 0.0058], ["Se", "2b", 0, 0.5, 0.2712], ["Se", "4d", 0, 0.1619, 0.2479]], "relaxed_in": "r²SCAN+rVV10", "before_relaxation": {"source": "a calculated one from the Alexandria database", "space_group": "Imm2", "cell": {"a": 4.377, "b": 13.066, "c": 6.158}, "sites": [["Mg", "2a", 0, 0, 0], ["Hg", "4d", 0, 0.3351, 0.0043], ["Se", "2b", 0, 0.5, 0.2718], ["Se", "4d", 0, 0.1619, 0.2459]]}}, "notes_on_the_results": {"notes": ["With a gap as narrow as this crystal's, r²SCAN+rVV10 can put the wrong valley lowest, as it does in Ge.", "Through its 4 Se, Mg shares corners with 2 Mg (Mg–Se–Mg 115°) and 10 Hg. Through its 4 Se, Hg shares corners with 5 Mg and 7 Hg (Hg–Se–Hg 106 to 108°).", "The HgSe in the mixture lies 24 meV per atom below its usual form, which is in space group F-43m (COD 9000047).", "The relaxed crystal is itself among the listed phases, one from Alexandria.", "No moments survive from a start with parallel spins.", "The band gap is direct, at Γ.", "In r²SCAN+rVV10, a gap as narrow as this crystal's is often half the real one, or less."]}, "run_times": {"relaxation_and_ground_state": ["The learned potential PET-MAD, first guess at the structure, which DFT may not use (6 atoms): 12 s on 4 vCPUs (AMD EPYC).", "r²SCAN+rVV10 single point, 4 runs (6 atoms): from 13 s (64 k-points) to 41 s (288 k-points) on 4 vCPUs (Intel Xeon), summing to 94 s.", "r²SCAN+rVV10 relaxation (6 atoms, 120 k-points, 6 steps): 39 s on 4 vCPUs (Intel Xeon).", "r²SCAN+rVV10 single point with band energies (6 atoms, 135 k-points, bands at 136 k-points): 9 s on 16 vCPUs (Intel Xeon).", "r²SCAN+rVV10 single point with band energies (6 atoms, 135 k-points, bands at 4 k-points): 18 s on 4 vCPUs (Intel Xeon).", "r²SCAN+rVV10+SOC single point with band energies (6 atoms, 64 k-points, bands at 8 k-points): 32 s on 4 vCPUs (Intel Xeon).", "Together these used 15 vCPU-minutes."]}}